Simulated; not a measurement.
{"formula": "La2MnPd4As3", "space_group": "P-4m2", "property": "orbital make-up of the electronic states", "method": {"name": "r²SCAN, with Löwdin's projections of the states", "program": "our DFT code", "known_error": "In our tests on 61 crystals, our DFT code and VASP agreed within 0.05 eV on a centre and 1 point on a share nine times in ten, but another choice of orbitals often changes a share by 10 to 60% of itself, and typically moves a centre by 0.1 eV, or by 0.3 for an early metal's d and 0.7 for a metal's p."}, "notes": ["Our DFT code projects the states on free atoms' orbitals, made orthogonal by Löwdin's method, and our own script averages over energy, so counts and shares are approximate.", "A shell's centre is the mean energy of the middle 80% of its filled states, over all its element's atoms, and its marks are the means around their 10% and 90% points. Its count includes its share of the bonds, so a formally empty shell has one too.", "Energies are from the Fermi level, and states are counted down to −12 eV, or −17 for La 5d, As 4s and As 4p. A shell may have gaps between its marks, so its centre is a mean and needn't be a level. Weight in a distant band can pull a mark far out, and the centre too.", "Densities of states are of both spins, and are converged to about 5%, except beside narrow peaks and in dips. Those at the Fermi level are averaged over about 0.1 eV, so beside a steep edge they take in its tail.", "The rest of the states lies in shells that aren't named, such as most elements' outer s, or in no orbital, as between the atoms. Most metals' empty p shells aren't projected on, so their neighbours' counts and shares take in part of that weight.", "The d shell of La is wide enough to take in part of the neighbours' states, so its weight in the filled states and at the Fermi level can be too high.", "The f shell of La is empty in the free atom, so its count is mixed in from other states, and its weight in the filled states and at the Fermi level depends much on the projection.", "The remaining notes are on the crystal's structure and ground state.", "r²SCAN can give a metal moments that are too large, or that the real one lacks, and can choose the wrong order."], "values": {"filled_shells": {"La 5d": {"electrons_per_atom": 2.1, "centre_eV": -2.64, "lower_mark_eV": null, "upper_mark_eV": -0.4}, "La 4f": {"electrons_per_atom": 0.2, "centre_eV": -2.06, "lower_mark_eV": -5.0, "upper_mark_eV": -0.2}, "Mn 3d": {"electrons_per_atom": 5.4, "centre_eV": -3.56, "lower_mark_eV": -4.9, "upper_mark_eV": -1.9}, "Pd 4d": {"electrons_per_atom": 9.3, "centre_eV": -3.53, "lower_mark_eV": -5.2, "upper_mark_eV": -1.6}, "As 4s": {"electrons_per_atom": 1.6, "centre_eV": -11.67, "lower_mark_eV": -12.1, "upper_mark_eV": -6.8}, "As 4p": {"electrons_per_atom": 3.7, "centre_eV": -3.74, "lower_mark_eV": -5.7, "upper_mark_eV": -0.7}}, "states_at_the_fermi_level_per_eV_per_atom": 0.44, "mean_states_per_eV_per_atom_in_ranges_from_the_fermi_level": {"−1.5 to 0 eV": 0.57, "−0.3 to 0 eV": 0.43, "0 to 0.3 eV": 0.44, "0 to 1.5 eV": 0.46}, "shares_at_the_fermi_level_percent": {"La 5d": 28, "As 4p": 23, "Pd 4d": 21, "Mn 3d": 7, "La 4f": 4, "As 4s": 2, "the rest": 14}, "states_at_the_fermi_level_per_eV_per_atom_of_its_element": {"La 5d": 0.62, "La 4f": 0.096, "Mn 3d": 0.29, "Pd 4d": 0.23, "As 4s": 0.025, "As 4p": 0.34}}, "structure": {"cell": {"a": 4.311, "c": 10.558}, "sites": [["La", "2g", 0, 0.5, 0.2641], ["Mn", "1a", 0, 0, 0], ["Pd", "1c", 0.5, 0.5, 0.5], ["Pd", "1d", 0, 0, 0.5], ["Pd", "2g", 0, 0.5, 0.8694], ["As", "1b", 0.5, 0.5, 0], ["As", "2g", 0, 0.5, 0.6353]], "relaxed_in": "r²SCAN", "starting_structure": "a calculated one from the Alexandria database"}, "ground_state": {"method": "r²SCAN", "program": "our DFT code", "energy_above_hull_meV_per_atom": 87, "magnetic_order": "antiferromagnetic"}, "notes_on_the_results": {"notes": ["Part of La 5d lies far down, among the s bands, which pull its lower mark down to −7.6 eV, so that isn't given as a value.", "Within 1.5 eV of the Fermi level the density of states, per eV and atom and averaged over about 0.1 eV, is highest (0.75) at −0.45 eV. Within 1.5 eV of the Fermi level it is lowest (0.25) at +0.75 eV."]}, "run_times": {"this_property": ["Our DFT code, r²SCAN single point with density of states (20 atoms, 6×6×6 k-mesh, 11×11×11 k-mesh for the density of states, spin-polarised): 4.3 min on 16 vCPUs (AMD EPYC)."]}}